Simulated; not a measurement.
{"formula": "Mg7Si8O22(O2)", "space_group": "C2/m", "property": "point defect", "of": {"defect": "O vacancy", "site": ["O", "4i", 0.3351, 0, 0.2918]}, "method": {"name": "r²SCAN supercell at one k-point, searched from several starting structures in PBEsol, corrected for its size, and set against HSE06's band edges", "program": "VASP 6.6.1, with our DFT code for the band edges and the permittivity, and pydefect 0.10.1 for the correction", "known_error": "Seven anion vacancies' levels were 0.6 eV from measured ones on average; formation energies were 0.5 eV off for Schottky and Frenkel pairs, nearly all in halides, and a like calculation of neutral oxygen vacancies was 0.8 eV off."}, "notes": ["Only the nearest neighbours are listed, so longer bonds may be left out.", "The remaining notes are on the crystal's structure and ground state.", "The gap in r²SCAN is typically 20 to 30% too narrow, by our tests."], "caution": "Some of these results are doubtful; see the notes after them.", "values": {"stable_charges": null, "transition_levels": null, "formation_energy_with_fermi_level_at_valence_band_top_eV": null, "formation_energy_with_fermi_level_in_mid_gap_eV": null}, "structure": {"cell": {"a": 9.611, "b": 18.12, "c": 5.268, "beta": 100.28}, "sites": [["Mg", "2a", 0, 0, 0], ["Mg", "4g", 0, 0.1799, 0], ["Mg", "4h", 0, 0.0999, 0.5], ["Mg", "4h", 0, 0.2638, 0.5], ["Si", "8j", 0.2062, 0.3288, 0.2451], ["Si", "8j", 0.2179, 0.4155, 0.7543], ["O", "4i", 0.0673, 0, 0.6089], ["O", "4i", 0.3351, 0, 0.2918], ["O", "8j", 0.1119, 0.0896, 0.1893], ["O", "8j", 0.1178, 0.254, 0.2207], ["O", "8j", 0.1221, 0.1786, 0.7038], ["O", "8j", 0.1526, 0.3654, 0.5018], ["O", "8j", 0.157, 0.3822, -0.0025]], "relaxed_in": "r²SCAN", "starting_structure": "a calculated one from the Alexandria database"}, "ground_state": {"method": "r²SCAN", "program": "our DFT code", "energy_above_hull_meV_per_atom": 50, "magnetic_order": "none"}, "notes_on_the_results": {"notes": ["Charges from +4 to −4 were calculated, in a supercell of 78 atoms whose images lie 9.6 Å apart. There, at one mean-value k-point, away from Γ, VASP relaxed 32 defect structures with PBEsol, and then, with r²SCAN, the best at each charge that the defect held. A relaxation stops, often at its first step in the second functional, once it is predicted to gain under 4 meV more in the first or 8 meV in the second, and that gain is counted. One that runs out of steps may have up to 50 meV left. The size correction (after Kumagai and Oba) uses a static permittivity of 5.5 to 6.9 by axis. Of three sites it is on the one that is lowest at a charge of 0, by 0.26 and 0.46 eV in PBEsol. Its other charges were started only there, and on another site its levels may differ. Of the seven sites that O has, only three were calculated.", "The band edges are HSE06's, by our DFT code, 5.7 eV apart. Aligned by the mean electrostatic potential, HSE06's valence-band top lies 0.95 eV below r²SCAN's, and its conduction-band bottom 0.75 eV above r²SCAN's, whose gap is 3.98 eV with the supercell's settings. Unless it is said below, a deep level stays put while those edges move, so its depth changes by that edge's shift.", "The defect's levels aren't settled, since at a charge of +4 and +3 a run didn't finish or didn't settle.", "The study goes on without counting those runs of the defect, so none of the numbers below is settled. That leaves no calculated state at a charge of +4 and +3, though one there may be stable. It may lie far lower, so any formation energy below may be far too high, and any charge beyond those that were calculated is a guess. As the Fermi level rises through the gap, the defect's charge goes from +2 to +1, then −1, then −2, then −4. (+2/+1) lies 1.26 eV above the valence-band top and 4.42 eV below the conduction-band bottom. (+1/−1) lies 2.29 eV above the valence-band top and 3.39 eV below the conduction-band bottom. It takes more than one electron at once (negative U), and there the charge 0 lies 0.59 eV higher. (−1/−2) lies 3.13 eV above the valence-band top and 2.55 eV below the conduction-band bottom. (−2/−4) lies 3.92 eV above the valence-band top and 1.76 eV below the conduction-band bottom. It takes more than one electron at once, but there the charge −3 lies 0.01 eV higher, so near that a negative U isn't shown.", "At a charge of −1, with one unpaired electron and 97% of the atoms' spin on four O, one Si atom nearby moves 1.2 Å away from the site, and then has 4 O at 1.58 to 1.75 Å, while one other Si atom moves 1.2 Å away from the site, and 4 atoms have between them formed 2 O–Si bonds of 1.75 Å. At a charge of +1, with one unpaired electron and 98% of the atoms' spin on two O, one Si atom nearby moves 1.2 Å away from the site, and then has 4 O at 1.58 to 1.74 Å, while one other Si atom moves 1.2 Å away from the site, and 4 atoms have between them formed 2 O–Si bonds of 1.74 Å. At a charge of +2, one Si atom nearby moves 1.2 Å away from the site, and then has 4 O at 1.59 to 1.75 Å, while one other Si atom moves 1.2 Å away from the site, and 4 atoms have between them formed 2 O–Si bonds of 1.75 Å. At a charge of −2, one Si atom nearby moves 1.2 Å away from the site, and then has 4 O at 1.57 to 1.75 Å, while one other Si atom moves 1.2 Å away from the site, and 4 atoms have between them formed 2 O–Si bonds of 1.75 Å. At a charge of −4, its 2 nearest Si (at first 1.62 Å away) move about 0.25 Å inwards.", "Formation energy, not settled: 4.39 eV with the Fermi level in mid-gap (1.39 eV at the valence-band top and −4.52 eV at the conduction-band bottom), with a chemical potential, counted from the element at 0 K, of 0.00 eV for O. By these energies the crystal can't form from O₂ at 1000 K and 1 bar (−1.10 eV for O), so, of the growths that its competing phases allow, the one that needs the least of that gas is taken, whether or not it is the best. Where the energy is below zero, the defect would form until it had moved the Fermi level. These energies put the crystal 49 meV per atom above its competing phases of other formulas, so it is taken as level with them, which narrows the chemical potentials' range or fixes them.", "At a charge of −2 the defect can capture a hole from the valence-band top, which frees 3.13 eV. Its luminescence isn't settled, since its levels aren't, so these numbers are only for information. The atoms then move, by 1.2 amu^½ Å in mass-weighted distance, and give 0.62 eV to phonons, so the emission peaks at 2.51 eV. Of that relaxation, 0.29 eV is the correction for the cell's size, mostly for the ions' polarisation beyond it. The motion and its forces are only those within the cell. By the forces that set off that motion, the phonons' mean energy is 61 meV, and so the Huang–Rhys factor is 10. That makes the band 0.46 eV wide at half its height in the cold, and 0.50 eV at 300 K. The two states' parabolas cross 2.5 eV up, which is the classical barrier to capture without light. Any error in HSE06's gap passes into these energies.", "At a charge of +4 at least one starting structure didn't settle, or rearranged the whole cell, and is left out."]}, "run_times": {"this_property": ["Our DFT code, r²SCAN single point (39 atoms, 24 k-points): 18 s on 4 vCPUs (Intel Xeon 6975P-C).", "Our DFT code, HSE06 single point with band energies (39 atoms, 10 k-points, bands at 2 k-points): 99 s on 16 vCPUs (AMD EPYC).", "Our DFT code, r²SCAN single point with band energies (39 atoms, 45 k-points, bands at 4 k-points): 12 s on 16 vCPUs (AMD EPYC).", "Our DFT code, r²SCAN DFPT Γ-point phonons, permittivity and Born charges with their ground state (39 atoms, 24 k-points, further k-points of its own for the field's response): 6 s on one H100 GPU.", "pydefect, finite-size charge corrections, 34 runs: 2 to 4 s each on 4 vCPUs, summing to 86 s.", "Its runs, timed or not, include those on the perfect crystal, and any on an element, but not those behind its hull of competing phases."]}}